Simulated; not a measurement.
{"formula": "Ta2MoAu", "space_group": "P4/mmm", "property": "plasma frequency and Fermi velocity", "method": {"name": "r²SCAN", "program": "The DFT code and BoltzTraP2 26.3.1", "known_error": "In our tests on 28 metals, its plasma frequencies missed the measured ones by 13% in the median and were mostly too high, most of all in the magnets Fe and FeSn, at 1.7 and 2.6 times the measured."}, "notes": ["BoltzTraP2 interpolated the bands from 264 irreducible k-points. The sums over the Fermi surface are at 300 K, without spin–orbit coupling. The plasma frequency is Drude's, unscreened. All electrons are taken to have one mean free path λ, which isn't calculated. Correlations that make electrons heavier are left out."], "values": {"plasma_frequency_eV": 4.74, "rms_fermi_velocity_1e5_m_per_s": 4.58, "resistivity_times_mean_free_path_1e-16_ohm_m2": 10.5, "lowest_plasma_frequency_eV": 4.71, "highest_plasma_frequency_eV": 4.8, "resistivity_times_mean_free_path_along_best_axis_1e-16_ohm_m2": 10.4, "resistivity_times_mean_free_path_along_worst_axis_1e-16_ohm_m2": 10.6}, "structure": {"cell": {"a": 3.308, "c": 6.271}, "sites": [["Ta", "2g", 0, 0, 0.2346], ["Mo", "1c", 0.5, 0.5, 0], ["Au", "1d", 0.5, 0.5, 0.5]], "relaxed_in": "r²SCAN", "starting_structure": "a calculated one from the Alexandria database"}, "ground_state": {"method": "r²SCAN", "program": "dft", "energy_above_hull_meV_per_atom": 71, "magnetic_order": "none"}, "notes_on_the_results": {"notes": ["The plasma frequency is 4.71 eV in the ab plane and 4.80 along c, with a root mean square of 4.74. On their own k-mesh, these sums have 0.70 states per eV and atom at the Fermi level.", "The resistivity times λ is 10.6 × 10⁻¹⁶ Ω m² in the ab plane and 10.4 along c, with a harmonic mean of 10.5."]}, "run_times": {"this_property": ["r²SCAN single point with band energies, 3 runs (4 atoms, 648 k-points): from 7 s (bands at 264 k-points) to 22 s (bands at 320 k-points) on 4 vCPUs, summing to 46 s.", "BoltzTraP2, band interpolation and Boltzmann transport, 2 runs (4 atoms, 4 bands): 7 s (108 irreducible k-points) and 7 s (264 irreducible k-points) on 4 vCPUs (AMD EPYC).", "Together these used 4.0 vCPU-minutes."]}}